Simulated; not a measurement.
{"formula": "GdMoO4Cl", "space_group": "C2/m", "property": "band gap and magnetic moments under pressure", "method": {"name": "r²SCAN, from cells of slightly less and more volume with the shape and atoms relaxed, at 0 K", "program": "dft", "known_error": "In our tests of r²SCAN on nine mostly stiff crystals without moments, the gap's dE/d ln V was on average 1.0 eV from the measured one and its dE/dP 7 meV per GPa, though a soft crystal's error per GPa can be many times that, and those tests say nothing of a magnet's slopes."}, "notes": ["The remaining notes are on the crystal's structure and ground state.", "In a wide-gap oxide of Ti, V, Nb, Ta, Mo or W, the gap in r²SCAN is typically 0 to 15% below the measured edge of absorption, by our tests.", "r²SCAN can choose the wrong magnetic order, or give one to a crystal that really has none."], "caution": "Some of these results are doubtful; see the notes after them.", "structure": {"cell": {"a": 10.321, "b": 7.327, "c": 6.891, "beta": 107.05}, "sites": [["Gd", "4i", 0.2225, 0, 0.113], ["Mo", "4i", 0.3627, 0, 0.7324], ["O", "4i", 0.2951, 0, 0.4693], ["O", "4i", 0.4602, 0, 0.203], ["O", "8j", 0.1978, 0.3124, 0.1526], ["Cl", "4i", 0.0105, 0, 0.7632]], "relaxed_in": "r²SCAN", "starting_structure": "a calculated one from the Materials Project"}, "values": {"gap_slope_with_pressure_meV_per_GPa": 1.2, "gap_slope_with_log_volume_eV": -0.09, "least_direct_gap_slope_with_log_volume_eV": -0.84, "log_moment_slope_with_log_volume": 0.01, "hydrostatic_bulk_modulus_GPa": 74.8}, "ground_state": {"method": "r²SCAN", "program": "dft", "energy_above_hull_meV_per_atom": 0, "band_gap_eV": 3.07, "magnetic_order": "antiferromagnetic", "kind_of_order_is_decided_in_this_method": false}, "notes_on_the_results": {"notes": ["With 2% less and more volume (steps of 0.02 in ln V), and the shape and atoms relaxed, in the same magnetic order, the pressure changes by +1.55 and −1.44 GPa, which is a bulk modulus of 74.8 GPa. Each 1% of volume changes a by 0.25%, b by 0.35% and c by 0.38%, and the angles too.", "The r²SCAN gap changes by +3 meV when squeezed and by −1 meV when stretched, so dE/d ln V is −0.09 eV and dE/dP is 1.2 meV per GPa. The two sides differ, so that slope is rough.", "The least direct gap changes by +17 meV when squeezed and by −16 meV when stretched, so its dE/d ln V is −0.84 eV and its dE/dP is 11.3 meV per GPa.", "The integral of the spin density's size, which is 1.01 μB per atom, changes by −0.02% when squeezed and by +0.02% when stretched, so d ln m/d ln V is 0.01.", "A slope of under 1 eV in the volume is within the method's error, so even its sign is unsure.", "The remaining notes are on the crystal's structure and ground state.", "The magnetic order is undecided, since the lowest states are too close to rank with confidence.", "The gap depends on the order: in r²SCAN and on the same k-points, another state, with a net moment of 7.0 μB per formula unit, has a gap that is 0.07 eV narrower."]}, "run_times": {"this_property": ["r²SCAN relaxation in a fixed cell, 9 runs (14 atoms, 180 k-points, spin-polarised): from 36 s (1 step) to 87 s (6 steps) on 16 vCPUs (AMD EPYC), summing to 9.5 min.", "r²SCAN single point with band energies, 3 runs (14 atoms, 180 k-points, spin-polarised): from 27 s to 29 s (both of those: bands at 56 k-points) on 16 vCPUs (AMD EPYC), summing to 84 s.", "Together these used 2.9 vCPU-hours."]}}